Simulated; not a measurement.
{"formula": "Ca3Ni7B2", "space_group": "R-3m", "property": "optical response and colour of a metal", "method": {"name": "r²SCAN", "program": "dft", "known_error": "In our tests on 21 metals, its reflectance near 633 nm missed the measured one by 4 percentage points in the median, but by 19 to 28 in copper, TiN and AuAl₂, and in an earlier test by 38 in VN."}, "notes": ["The spectrum is that of independent particles, without local fields or spin–orbit coupling. The free electrons' damping isn't calculated, but taken as 0.1 eV. The transitions between bands are smeared by 0.1 eV, and their lifetimes, which would smooth peaks and dips, are left out.", "A reflectance is a flat surface's at normal incidence, and the colour is that of its mirror reflection in daylight. They and ε are means over polarisations. The film is free-standing and has that mean ε, and the sunlight is AM1.5G. The sphere is far smaller than the wavelength, and a value for a range is a mean over photon energy.", "The lowest plasmon is taken as the first energy at which ε₁ rises through zero with an ε₂ under 2, or under 5 if that zero is sharp. The strongest peak of energy loss can lie far higher. Over 8 eV ε₁ often grazes zero, so the plasmon can be many eV wide, and another zero could have counted. Its energy hasn't been tested against measurement."], "structure": {"cell": {"a": 5.101, "c": 21.094}, "sites": [["Ca", "3a", 0, 0, 0], ["Ca", "6c", 0, 0, 0.1451], ["Ni", "3b", 0, 0, 0.5], ["Ni", "18h", 0.1624, 0.8376, 0.3979], ["B", "6c", 0, 0, 0.3304]], "relaxed_in": "r²SCAN", "starting_structure": "a measured one from the Crystallography Open Database"}, "values": {"unscreened_plasma_energy_of_free_electrons_eV": 2.33, "least_unscreened_plasma_energy_over_polarisations_eV": 1.9, "polarisation_of_plasmon_and_onset": "along c", "lowest_plasmon_eV": 9.55, "interband_onset_eV": null, "reflectance_percent": {"450 nm": 47, "550 nm": 54, "633 nm": 58, "650 nm": 59}, "permittivity_at_633_nm": {"ε1": -5.9, "ε2": 15}, "interband_ε2": {"0.5 eV": 70, "0.75 eV": 76, "1 eV": 45, "1.25 eV": 35, "1.5 eV": 26, "2 eV": 15, "3 eV": 9.1, "5 eV": 6.2}, "plasmonic_quality_−ε1/ε2_at_633_nm": 0.39, "colour_CIELAB": {"L*": 79, "a*": 0, "b*": 7, "C*": 7}, "sunlight_absorbed_by_an_opaque_piece_percent": 40, "daylight_through_a_10_nm_film_percent": 32, "width_of_hyperbolic_range_eV": 0.0, "absorption_of_a_small_sphere_in_water_um2_per_um3": {"400 to 700 nm": 23, "700 to 1350 nm": 4.8}, "mean_interband_ε2_from_800_to_2500_nm": 49}, "ground_state": {"method": "r²SCAN", "program": "dft", "energy_above_hull_meV_per_atom": 0, "magnetic_order": "none"}, "notes_on_the_results": {"notes": ["The free electrons' plasma energy is 2.33 eV (1.9 across c and 3.0 along c). The plasmon is given for light polarised along c, where the crystal conducts best. That polarisation's ε₁ first rises through zero at 0.64 eV, but with an ε₂ of 78 that is too damped to count as a plasmon. The lowest zero that is sharp, or has little loss, is the plasmon at 9.55 eV.", "For light polarised along c, the ε₂ of the transitions between bands is already over 1 at 0.3 eV, the lowest energy that is looked at, so no onset is given. A clear window, in which it stays under 1 just above the plasmon, is looked for only where the plasmon lies under 5 eV.", "At 633 nm, depending on the polarisation, it reflects 57% across c and 61% along c, a contrast of 4 points.", "The absorption of a small sphere of it in water has no strong, clear peak between 0.5 and 5 eV, but rises to 77 μm² per μm³ by 5 eV. The sphere's plasmon needs ε₁ near −3.5 and a small ε₂.", "From 3.31 eV to 4.43 eV, ε₁ is negative for one polarisation and positive for another, and that is the widest of several such stretches. But to count as hyperbolic it has to be larger in size than ε₂ in both, and no such range is 0.05 eV wide. Within that stretch it comes nearest at 3.80 eV, where ε is 0.98 + 7.7i across c and −2.5 + 9.1i along c."]}, "run_times": {"this_property": ["r²SCAN single point with independent-particle optics (12 atoms, 392 k-points, 100 empty bands): 38 min on 16 vCPUs (AMD EPYC)."]}}